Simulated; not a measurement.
{"formula": "BaRuPoO6", "space_group": "P312", "property": "relaxed structure and formation energy", "method": {"name": "r²SCAN", "program": "our DFT code", "known_error": "On oxides and halides in our tests, it missed measured formation enthalpies by 0.07 eV per atom and volumes by 1% on average."}, "notes": ["A learned potential took the relaxation's first steps, and DFT finished it. No distortion of lower symmetry was looked for, except any that an order of spins or orbitals brings, so the crystal may be unstable against one.", "The values with spin–orbit coupling rest on a further run, with no atom moved and the spins started along c. All the others leave it out. In our tests on six compounds, our DFT code and VASP differed by 0.01 eV per atom on average in the coupling's effect on the formation energy.", "The hull is built from a list of measured and predicted phases of these elements, in the same method. Most of those were relaxed by a learned potential and then loosely by DFT, which in a few left the potential's cell as it was.", "In our tests the cohesive energies of 22 transition metals missed by 0.4 eV per atom on average, and a compound carries its elements' errors in proportion.", "Without spin–orbit coupling, which lowers free atoms of Tl, Pb, Bi and Po, the cohesive energy is too high.", "The density takes Po's mass number as 209.", "Our list of phases has no other structure of this formula, so none was compared.", "Nearly all the compounds of Po from which the hull is built are copies of like elements' compounds, so a missing competing phase is likelier than usual.", "Polonium has no stable isotope, so this crystal is radioactive.", "Its gap is called direct or indirect in the zone of the magnetic cell, which is twice as large as the crystal's primitive cell and folds its bands.", "The magnetic orders were compared without spin–orbit coupling, which is strong on Ru, and can change which is lowest.", "r²SCAN can choose the wrong magnetic order, or give one to a crystal that really has none."], "caution": "Some of these results are doubtful; see the notes after them.", "structure": {"cell": {"a": 5.456, "c": 5.726}, "sites": [["Ba", "1a", 0, 0, 0], ["Ru", "1d", "1/3", "2/3", 0.5], ["Po", "1f", "2/3", "1/3", 0.5], ["O", "6l", 0.0267, 0.3883, 0.6942]], "relaxed_in": "r²SCAN", "before_relaxation": {"source": "a guess, made by putting other elements into another crystal's structure, with its cell estimated from like compounds, by learned potentials and a fit to DFT's volumes", "space_group": "P312", "cell": {"a": 5.519, "c": 5.582}, "sites": [["Ba", "1a", 0, 0, 0], ["Ru", "1d", "1/3", "2/3", 0.5], ["Po", "1f", "2/3", "1/3", 0.5], ["O", "6l", 0.0319, 0.396, 0.6971]]}}, "values": {"formation_energy_eV_per_atom": -1.554, "energy_above_hull_meV_per_atom": 18, "cohesive_energy_eV_per_atom": 4.61, "band_gap_eV": 0.97, "gap_is_direct": false, "least_direct_gap_eV": 1.07, "density_g_per_cm3": 6.11, "volume_Å3_per_atom": 16.4, "magnetic_order": "antiferromagnetic", "kind_of_order_is_decided_in_this_method": true, "net_moment_μB_per_formula_unit": 0.0, "formation_energy_with_spin_orbit_eV_per_atom": -1.477, "band_gap_with_spin_orbit_eV": 0.9, "dimensions_of_bonding": 3, "is_polar": false, "nearest_neighbours_Å": {"Ru–O": 1.95, "Po–O": 2.14, "Ba–O": 2.7}, "neighbours": {"Ba": "6 O at 2.70 Å [BaO₆ octahedron, angles 82 to 101°]", "Ru": "6 O at 1.95 Å [RuO₆ octahedron, angles 84 to 95°]", "Po": "6 O at 2.14 Å [PoO₆ octahedron, angles 75 to 96°]", "O": "1 Ru at 1.95 Å, 1 Po at 2.14 Å (Ru–O–Po 100°) and 1 Ba at 2.70 Å"}, "shortest_distances_of_other_pairs_Å": {"Ru–Po": 3.15}, "lowest_mixture_of_other_formulas": [{"formula": "Ba3Ru2O9", "space_group": "R-3c", "share_of_atoms": 0.389, "formation_energy_eV_per_atom": -2.036, "structure_is_from": "Alexandria"}, {"formula": "PoO2", "space_group": "Pbca", "share_of_atoms": 0.333, "formation_energy_eV_per_atom": -1.09, "structure_is_by_analogy": true}, {"formula": "BaRu2O6", "space_group": "P-31m", "share_of_atoms": 0.25, "formation_energy_eV_per_atom": -1.666, "structure_is_by_analogy": true}, {"formula": "O2", "space_group": "C2/m", "share_of_atoms": 0.028, "formation_energy_eV_per_atom": -0.028, "structure_is_from": "the Materials Project"}], "energy_above_that_mixture_meV_per_atom": 18}, "notes_on_the_results": {"notes": ["Through its 6 O, Ba shares corners with 6 Ru and 6 Po. Through its 6 O, Ru shares edges with 3 Po, and corners with 6 Ba. Through its 6 O, Po shares edges with 3 Ru, and corners with 6 Ba.", "The formation energy is relative to bcc Ba, hcp Ru, simple cubic Po and O₂ molecules.", "The PoO₂ in the mixture lies 73 meV per atom below a measured form, which is in space group Fm-3m (COD 1534201).", "The relaxed crystal is itself among the listed phases, one built by analogy with a form of BaRuTeO₆.", "Without a U, the gap in r²SCAN of a compound with moments on an open d shell can be several times too narrow."]}, "run_times": {"relaxation_and_ground_state": ["The learned potential PET-MAD, first guess at the structure, which DFT may not use (9 atoms): 12 s on 4 vCPUs (Intel Xeon).", "Our DFT code, r²SCAN single point, 9 runs: from 12 s (9 atoms, 96 k-points, light settings) to 79 s (18 atoms, 48 k-points, spin-polarised, light settings) on 4 vCPUs, summing to 5.9 min.", "Our DFT code, r²SCAN single point, 6 runs (spin-polarised): from 14 s (18 atoms, 196 k-points) to 2.4 min (36 atoms, 64 k-points) on 16 vCPUs, summing to 5.9 min.", "Our DFT code, r²SCAN relaxation, 3 runs (spin-polarised): from 73 s (9 atoms, 150 k-points, 10 steps) to 5.7 min (36 atoms, 32 k-points, 9 steps) on 16 vCPUs, summing to 8.8 min.", "Our DFT code, r²SCAN single point with band energies, 4 runs (18 atoms, 196 k-points, spin-polarised): from 19 s (bands at 21 k-points) to 83 s (bands at 66 k-points) on 16 vCPUs, summing to 3.1 min.", "Our DFT code, r²SCAN single point with band energies (18 atoms, 32 k-points, bands at 12 k-points, spin-polarised): 76 s on 4 vCPUs (Intel Xeon).", "Our DFT code, r²SCAN+SOC single point with band energies (18 atoms, 32 k-points, bands at 12 k-points): 40 s on 16 vCPUs (AMD EPYC).", "Together these used 5.4 vCPU-hours."]}}